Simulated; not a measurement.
{"formula": "TaS2", "space_group": "R3m", "property": "effective masses", "method": {"name": "r²SCAN+rVV10 without spin–orbit coupling or phonons, as the bare bands' conductivity masses, averaged over each edge's carriers at 300 K", "program": "The DFT code and BoltzTraP2 26.3.1", "known_error": "We have no test on magnets, whose masses depend strongly on the functional."}, "notes": ["A carrier's mass is the harmonic mean over directions.", "The distance to the next band is the least at one k-point, among the states within 0.1 eV of the edge.", "The masses are averaged over magnetic domains.", "The moments are held in their order, which a real crystal may have lost at 300 K. Another order, even of nearly the same energy, can halve or double a heavy mass.", "The magnetic cell is 4 times as large as the crystal's primitive cell. That folds the bands, so the next band can be the same one, brought from another wavevector.", "The remaining notes are on the crystal's structure and ground state.", "The magnetic orders were compared without spin–orbit coupling, which is strong on Ta, and can change which is lowest.", "r²SCAN+rVV10 can choose the wrong magnetic order, or give one to a crystal that really has none."], "caution": "Some of these results are doubtful; see the notes after them.", "values": {"electron_mass_mₑ": 1.9, "electron_masses_by_direction_mₑ": {"in the ab plane": 1.4, "along c": 7.2}, "electron_density_of_states_mass_mₑ": 3.1, "effective_density_of_conduction_states_at_300_K_per_cm3": 1.4e+20, "distance_to_the_next_conduction_band_of_its_spin_eV": 0.2, "hole_mass_mₑ": 1.5, "hole_masses_by_direction_mₑ": {"in the ab plane": 1.1, "along c": 8.1}, "hole_density_of_states_mass_mₑ": 5.1, "effective_density_of_valence_states_at_300_K_per_cm3": 2.9e+20, "distance_to_the_next_valence_band_of_its_spin_eV": 0.16}, "structure": {"cell": {"a": 3.323, "c": 18.478}, "sites": [["Ta", "3a", 0, 0, 0], ["S", "3a", 0, 0, 0.2491], ["S", "3a", 0, 0, 0.4178]], "relaxed_in": "r²SCAN+rVV10", "starting_structure": "a calculated one from the Materials Project"}, "ground_state": {"method": "r²SCAN+rVV10", "program": "dft", "energy_above_hull_meV_per_atom": 0, "magnetic_order": "antiferromagnetic"}, "notes_on_the_results": {"notes": ["Spin–orbit coupling, which is left out, takes much of r²SCAN+rVV10's gap, so the real masses may be far from these, and even several times lighter.", "The gap of these bands, 0.11 eV, is well under HSE06's, 0.46, but HSE06 can overstate the gaps of such compounds, so either may be the nearer.", "The real crystal may be a metal, without these band edges.", "The remaining notes are on the crystal's structure and ground state.", "In its magnetic order, a distortion shifts atoms by up to 0.01 Å, which is averaged out in the structure that is given.", "Calculated moments can open a gap as narrow as this crystal's in one that is really a metal, as r²SCAN's do in TaSe₂, though a real gap may also be wider."]}, "run_times": {"this_property": ["r²SCAN+rVV10 single point with band energies, 6 runs (12 atoms, 1,200 k-points, spin-polarised): from 1.8 min (bands at 2 k-points) to 3.6 min (bands at 290 k-points) on 16 vCPUs, summing to 17 min.", "BoltzTraP2, band interpolation and Boltzmann transport (12 atoms, 10 bands, 588 irreducible k-points): 9 s on 4 vCPUs (Intel Xeon).", "Together these used 4.5 vCPU-hours."]}}